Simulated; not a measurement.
{"formula": "La2MgTiO6", "space_group": "P2_1/c", "property": "relaxed structure and ground state", "method": {"name": "PBE+D3", "program": "dft", "in_general": "The crystal is relaxed with density functional theory in a plane-wave PAW code, using PBE+D3, with spin. That is PBE, a GGA functional, with the D3(BJ) correction for dispersion forces. DFT starts from a learned potential's guess (PET-MAD or PET-OMat) where that lies near the starting structure, and from the starting structure too where the guess goes far. A few collinear magnetic orders are tried wherever a moment survives, and the relaxation keeps the starting symmetry unless such an order lowers it. All this is at 0 K, for perfectly ordered crystals, without zero-point energy, spin–orbit coupling or a Hubbard U."}, "values": {"volume_Å3_per_atom": 12.2, "density_g_per_cm3": 6.07, "formation_energy_eV_per_atom": -3.345, "band_gap_eV": 3.25, "least_direct_gap_eV": 3.25, "magnetic_order": "none"}, "structure": {"cell": {"a": 5.548, "b": 5.595, "c": 9.612, "beta": 125.17}, "sites": [["La", "4e", 0.2568, 0.0359, 0.7494], ["Mg", "2a", 0, 0, 0], ["Ti", "2d", 0.5, 0, 0.5], ["O", "4e", 0.1765, 0.0192, 0.2568], ["O", "4e", 0.2616, 0.7057, 0.0417], ["O", "4e", 0.3385, 0.2183, 0.0436]], "relaxed_in": "PBE+D3", "starting_structure": "a measured one from the Crystallography Open Database", "before_relaxation": {"space_group": "P2_1/c", "cell": {"a": 5.547, "b": 5.562, "c": 9.603, "beta": 125.24}, "sites": [["La", "4e", 0.2562, 0.0296, 0.7504], ["Mg", "2a", 0, 0, 0], ["Ti", "2d", 0.5, 0, 0.5], ["O", "4e", 0.1819, 0.0136, 0.2556], ["O", "4e", 0.2623, 0.7013, 0.0328], ["O", "4e", 0.3345, 0.2379, 0.0552]]}}, "measured": ["Measured at an unlisted temperature: a = 5.547 Å, b = 5.562 Å, c = 9.603 Å and β = 125.24° (Lee et al., Journal of Materials Science. Letters 19, 131, 2000; COD 1521493). The relaxed volume is 0.8% larger. In the measured cell, the relaxed fractional coordinates put every atom within 0.17 Å of its measured place."], "notes_on_the_results": {"notes": ["Relaxed La₂MgTiO₆: space group P2_1/c, 20 atoms in the primitive cell, 12.20 Å³ per atom, 6.07 g/cm³", "Neighbours: La has 10 O (8 at 2.39 to 2.79 and 2 at 3.14 to 3.19 Å) [2 more O at 3.35 to 3.36 Å]. Mg has 6 O (4 at 2.07 and 2 at 2.08 Å) [MgO₆ octahedron]. Ti has 6 O (2 at 1.96 and 4 at 1.97 Å) [TiO₆ octahedron]. O1 has 1 Ti at 1.97 Å, 1 Mg at 2.07 Å and 4 La (2 at 2.39 to 2.54 and 2 at 3.14 to 3.19 Å). O2 has 1 Ti at 1.96 Å, 1 Mg at 2.08 Å and 3 La (1 at 2.42, 1 at 2.66 and 1 at 2.78 Å). O3 has 1 Ti at 1.97 Å, 1 Mg at 2.07 Å and 3 La (1 at 2.42, 1 at 2.65 and 1 at 2.79 Å). The shortest La–Mg distance is 3.25 Å, La–Ti 3.26 Å, La–La 3.88 Å and Mg–Ti 3.93 Å.", "Formation energy: −3.345 eV per atom, from double hcp La (space group P6_3/mmc), hcp Mg (space group P6_3/mmc), ω-Ti (space group P6/mmm; PBE+D3 puts this form 15 meV per atom lower than hcp Ti) and O₂ molecules.", "Magnetism: no moments survive from a start with parallel spins.", "Band gap (PBE+D3): 3.25 eV, direct, at Γ."]}, "run_times": {"this_calculation": ["PBE+D3 single point, 2 runs (20 atoms): 12 s (150 k-points) and 16 s (36 k-points, spin-polarised) on 4 vCPUs (AMD EPYC).", "PBE+D3 relaxation (20 atoms, 36 k-points, 7 steps): 36 s on 4 vCPUs (AMD EPYC).", "PBE+D3 single point with band energies (20 atoms, 36 k-points, bands at 91 k-points): 14 s on 16 vCPUs (Intel Xeon).", "PBE+D3 single point with band energies (20 atoms, 36 k-points, bands at 15 k-points): 6 s on 4 vCPUs (AMD EPYC).", "s-dftd3, D3 dispersion energies at several volumes (20 atoms): 1 s on 4 vCPUs (AMD EPYC).", "Together these used 8.5 vCPU-minutes."]}}